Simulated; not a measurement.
{"formula": "MgCuAs", "space_group": "P6_3mc", "property": "electric field gradients and quadrupole couplings", "method": {"name": "r²SCAN", "program": "dft", "known_error": "In our tests on 74 crystals, 83 quadrupole couplings of various elements lay typically 10% from the measured ones, and within 25% four times in five, though small ones can be far off."}, "notes": ["The gradients are for atoms at rest. Vzz is the tensor's principal value of largest size. A coupling is the size of eQVzz/h, for the isotope's tabulated quadrupole moment Q (Stone, IAEA, INDC(NDS)-0833, 2021)."], "caution": "The crystal's structure or ground state is in some doubt; see the notes after the results.", "structure": {"cell": {"a": 4.098, "c": 6.738}, "sites": [["Mg", "2a", 0, 0, 0], ["Cu", "2b", "1/3", "2/3", 0.1827], ["As", "2b", "1/3", "2/3", 0.7963]], "relaxed_in": "r²SCAN", "starting_structure": "a calculated one from the Alexandria database"}, "values": {"sites": {"Mg": {"Vzz_1e21_V_per_m2": 0.58, "asymmetry": 0.0, "isotope": "25Mg", "quadrupole_coupling_size_MHz": 2.79, "highest_NQR_line_MHz": 0.838}, "Cu": {"Vzz_1e21_V_per_m2": 0.053, "asymmetry": 0.0, "Vzz_axis": "along c (towards a neighbouring As)", "isotope": "63Cu", "quadrupole_coupling_size_MHz": 0.282, "highest_NQR_line_MHz": 0.141}, "As": {"Vzz_1e21_V_per_m2": 3.28, "asymmetry": 0.0, "isotope": "75As", "quadrupole_coupling_size_MHz": 24.7, "highest_NQR_line_MHz": 12.3}}}, "ground_state": {"method": "r²SCAN", "program": "dft", "energy_above_hull_meV_per_atom": 45, "magnetic_order": "none"}, "notes_on_the_results": {"notes": ["By Löwdin's projections, Cu's d orbitals hold 9.82 electrons, and dxy + dx²−y² − (dxz + dyz)/2 − dz² is −0.02, with z along the axis of Vzz. These counts move charge from anions to cations, so they compare only between sites with like neighbours, and to about 0.03 electron. A positive imbalance makes Vzz more positive, but uneven p orbitals, which aren't counted, often outweigh it.", "The remaining notes are on the crystal's structure and ground state.", "Another structure of this formula, in space group Pnma, lies 30 meV per atom below the crystal.", "In r²SCAN, a gap as narrow as this crystal's is often half the real one, or less."]}, "run_times": {"this_property": ["r²SCAN single point with electric field gradients, 2 runs (6 atoms): 22 s (2,560 k-points) and 83 s (4,800 k-points) on 4 vCPUs.", "r²SCAN single point (6 atoms, 1,152 k-points): 17 s on 4 vCPUs (AMD EPYC).", "Together these used 8.1 vCPU-minutes."]}}